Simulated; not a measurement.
{"formula": "La6Al2SiS14", "space_group": "P3", "property": "Seebeck coefficient against doping and temperature", "of": {"carriers": "holes"}, "method": {"name": "Boltzmann equation at a constant relaxation time, on HSE06's bands with spin–orbit coupling, as our own script fitted them to its levels and r²SCAN's", "program": "The DFT code and BoltzTraP2 26.3.1", "known_error": "In our only tests with gaps over 1 eV in r²SCAN, on three oxides and TiCoSb, whose gaps reach 2.2 eV, it fell short of all 14 measured coefficients, typically by a third. Our checks add no k-points between the lines that a note describes, so a value can occasionally be off by several times what they show, above all where many bands cross near an edge, as in a supercell."}, "notes": ["Each mass is that of one parabolic band with as many holes and the same conductivity or Seebeck coefficient.", "The values without an axis are for grains of all orientations side by side.", "While one sign of carrier conducts, the coefficient depends on how the relaxation time changes with energy, and not on its length. The second set of values has scattering in proportion to the density of states, which in doped crystals missed measurements by more, nearly always falling short, and sometimes had the wrong sign.", "The highest power factor is sought among the dopings of 10¹⁷ to 10²¹ per cm³ that give the coefficient the carriers' own sign, and leave the Fermi level within 0.5 eV of the gap.", "Doping only moves the Fermi level in the static crystal's bands, which is crude at 10²¹ per cm³. Phonon drag and polarons are left out, and whether the crystal can be so doped or so heated isn't calculated.", "The remaining notes are on the crystal's structure and ground state.", "The gap in r²SCAN is typically 20 to 30% too narrow, by our tests."], "structure": {"cell": {"a": 10.287, "c": 5.895}, "sites": [["La", "3d", 0.1009, 0.2999, 0], ["La", "3d", 0.46, 0.4311, 0.5121], ["Al", "1a", 0, 0, 0.5855], ["Al", "1b", "1/3", "2/3", 0.7407], ["Si", "1c", "2/3", "1/3", 0.0915], ["S", "1a", 0, 0, 0.2122], ["S", "1c", "2/3", "1/3", 0.7348], ["S", "3d", 0.1032, 0.5817, 0.9683], ["S", "3d", 0.1818, 0.4349, 0.5103], ["S", "3d", 0.2312, 0.1468, 0.73], ["S", "3d", 0.4487, 0.1903, 0.2288]], "relaxed_in": "r²SCAN", "starting_structure": "a guess, made by putting other elements into another crystal's structure, and relaxing or resizing it with learned potentials"}, "values": {"net_doping_per_cm3": [1e+18, 1e+19, 1e+20, 1e+21], "seebeck_coefficient_microvolt_per_K": {"300 K": [496, 302, 137, 33], "600 K": [610, 412, 225, 76], "900 K": [673, 475, 282, 113]}, "seebeck_coefficient_with_scattering_by_density_of_states_microvolt_per_K": {"300 K": [426, 232, 64, 3], "600 K": [529, 332, 145, 14], "900 K": [594, 396, 203, 40]}, "seebeck_coefficient_by_axis_microvolt_per_K": {"a": {"300 K": [499, 305, 138, 54], "600 K": [617, 420, 234, 102], "900 K": [691, 493, 300, 138]}, "c": {"300 K": [495, 300, 136, 26], "600 K": [607, 410, 222, 65], "900 K": [667, 469, 275, 102]}}, "conductivity_over_relaxation_time_1e18_per_ohm_m_s": {"300 K": [0.033, 0.32, 2.7, 15], "600 K": [0.022, 0.22, 2.0, 13], "900 K": [0.016, 0.16, 1.5, 11]}, "conductivity_over_relaxation_time_by_axis_1e18_per_ohm_m_s": {"a": {"300 K": [0.012, 0.12, 1.0, 5.6], "600 K": [0.0085, 0.085, 0.78, 5.4], "900 K": [0.0065, 0.065, 0.62, 4.8]}, "c": {"300 K": [0.075, 0.73, 6.0, 33], "600 K": [0.05, 0.5, 4.5, 27], "900 K": [0.035, 0.35, 3.3, 22]}}, "fermi_level_below_the_valence_band_top_eV": {"300 K": [-0.09, -0.02, 0.06, 0.21], "600 K": [-0.24, -0.12, 0.01, 0.19], "900 K": [-0.43, -0.25, -0.07, 0.16]}, "conductivity_mass_in_electron_masses": {"300 K": [0.85, 0.87, 1.0, 1.9], "600 K": [1.3, 1.3, 1.4, 2.2], "900 K": [1.8, 1.8, 1.9, 2.7]}, "seebeck_mass_in_electron_masses": {"300 K": [1.0, 1.0, 1.2, 1.1], "600 K": [1.2, 1.2, 1.3, 1.3], "900 K": [1.3, 1.3, 1.4, 1.4]}, "highest_power_factor_over_relaxation_time_1e10_W_per_m_K2_s": {"300 K": 5.1, "600 K": 12, "900 K": 16}, "doping_at_that_power_factor_per_cm3": {"300 K": 2e+20, "600 K": 2e+20, "900 K": 4e+20}, "seebeck_coefficient_at_that_power_factor_microvolt_per_K": {"300 K": 116, "600 K": 162, "900 K": 175}, "gap_of_these_bands_eV": 2.9}, "ground_state": {"method": "r²SCAN", "program": "dft", "energy_above_hull_meV_per_atom": 0, "magnetic_order": "none"}, "notes_on_the_results": {"notes": ["The bands are r²SCAN's, corrected by a fit to HSE06's own levels at 33 k-points. Near the edges the fit misses a point that is left out of it by about 4 meV, on average.", "The bands have a gap of 2.90 eV. HSE06 places f bands only roughly, so these results would be unreliable if the narrow f bands of La lay near a band edge, which this calculation doesn't tell.", "Within 0.3 eV of their top, the valence bands have maxima at Γ (one valley), at Γ (one valley, 0.11 eV lower) and at Γ (one valley, 0.25 eV lower).", "The sums count the calculated bands' states within 1.2 eV of the band edges, with BoltzTraP2's limit on the Fermi function's argument (fd._FD_XMAX) set to 60. For the second set, our script finds the mean squared velocity at each energy in bins of 0.005 meV, on up to eight randomly shifted k-meshes.", "BoltzTraP2 interpolated the bands from 381 k-points that symmetry leaves distinct, and misses further points near the edges by about 1 meV. The crystal's lattice planes lie up to 8.9 Å apart, so each k-point near a band edge was put on a line of 16 across the zone, at right angles to those planes. As a check, the sums were repeated with lines of half as many, with other random shifts. That changes the given tables of Seebeck coefficients and conductivities by 1% or less, with a coefficient's size taken as at least 86 μV/K and at most 500."]}, "run_times": {"this_property": ["r²SCAN+SOC single point with band energies, 6 runs (23 atoms, 24 k-points): from 27 s (bands at 18 k-points) to 2.6 min (bands at 22 k-points) on 16 vCPUs, summing to 8.0 min.", "Gaussian-process model of a hybrid's correction to the bands, 3 runs: 1 to 3 s each on 4 vCPUs (Intel Xeon), summing to 5 s.", "HSE06+SOC single point with band energies, 3 runs (23 atoms, 9 k-points, light settings): from 8.2 min (bands at 9 k-points) to 11 min (bands at 12 k-points) on 32 vCPUs (Intel Xeon), summing to 28 min.", "r²SCAN+SOC single point with band energies, 4 runs (23 atoms, 24 k-points): from 4.4 min to 6.0 min (both of those: bands at 72 k-points) on 16 vCPUs (Intel Xeon), summing to 20 min.", "BoltzTraP2, band interpolation and Boltzmann transport, 2 runs (23 atoms, 34 bands): 24 s (175 irreducible k-points) and 29 s (381 irreducible k-points) on 4 vCPUs (AMD EPYC).", "BoltzTraP2, band interpolation and search for valleys (23 atoms, 34 bands, 97 irreducible k-points): 3 s on 4 vCPUs (AMD EPYC).", "Together these used 22 vCPU-hours."]}}